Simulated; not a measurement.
{"formula": "GeB4O7", "space_group": "Pmn2_1", "property": "Seebeck coefficient against doping and temperature", "of": {"carriers": "holes"}, "method": {"name": "Boltzmann equation at a constant relaxation time, on HSE06's bands with spin–orbit coupling, as our own script fitted them to its levels and r²SCAN's", "program": "The DFT code and BoltzTraP2 26.3.1", "known_error": "In our only tests with gaps over 1 eV in r²SCAN, on three oxides and TiCoSb, whose gaps reach 2.2 eV, it fell short of all 14 measured coefficients, typically by a third. Our checks add no k-points between the lines that a note describes, so a value can occasionally be off by several times what they show, above all where many bands cross near an edge, as in a supercell."}, "notes": ["Each mass is that of one parabolic band with as many holes and the same conductivity or Seebeck coefficient.", "The values without an axis are for grains of all orientations side by side.", "While one sign of carrier conducts, the coefficient depends on how the relaxation time changes with energy, and not on its length. The second set of values has scattering in proportion to the density of states, which in doped crystals missed measurements by more, nearly always falling short, and sometimes had the wrong sign.", "Doping only moves the Fermi level in the static crystal's bands, which is crude at 10²¹ per cm³. Phonon drag and polarons are left out, and whether the crystal can be so doped or so heated isn't calculated.", "The remaining notes are on the crystal's structure and ground state.", "The gap in r²SCAN is typically 20 to 30% too narrow, by our tests."], "values": {"net_doping_per_cm3": [1e+18, 1e+19, 1e+20, 1e+21], "seebeck_coefficient_microvolt_per_K": {"300 K": [581, 384, 200, 84], "600 K": [704, 507, 314, 156], "900 K": [774, 576, 380, 199]}, "seebeck_coefficient_with_scattering_by_density_of_states_microvolt_per_K": {"300 K": [518, 321, 136, 25], "600 K": [617, 419, 227, 82], "900 K": [691, 493, 299, 138]}, "seebeck_coefficient_by_axis_microvolt_per_K": {"a": {"300 K": [574, 377, 187, 27], "600 K": [650, 452, 256, 74], "900 K": [696, 498, 300, 111]}, "b": {"300 K": [590, 393, 211, 103], "600 K": [730, 532, 340, 177], "900 K": [797, 598, 402, 215]}, "c": {"300 K": [580, 384, 201, 95], "600 K": [715, 517, 325, 167], "900 K": [786, 588, 392, 208]}}, "conductivity_over_relaxation_time_1e18_per_ohm_m_s": {"300 K": [0.014, 0.14, 1.3, 11], "600 K": [0.012, 0.12, 1.2, 11], "900 K": [0.011, 0.11, 1.1, 10]}, "conductivity_over_relaxation_time_by_axis_1e18_per_ohm_m_s": {"a": {"300 K": [0.013, 0.13, 1.3, 6.9], "600 K": [0.0089, 0.088, 0.84, 5.2], "900 K": [0.0058, 0.058, 0.56, 3.9]}, "b": {"300 K": [0.013, 0.13, 1.3, 13], "600 K": [0.013, 0.13, 1.3, 13], "900 K": [0.013, 0.13, 1.3, 13]}, "c": {"300 K": [0.016, 0.16, 1.5, 13], "600 K": [0.014, 0.14, 1.4, 13], "900 K": [0.014, 0.14, 1.3, 13]}}, "fermi_level_below_the_valence_band_top_eV": {"300 K": [-0.11, -0.05, 0.02, 0.15], "600 K": [-0.28, -0.16, -0.04, 0.12], "900 K": [-0.49, -0.31, -0.13, 0.08]}, "conductivity_mass_in_electron_masses": {"300 K": [2.0, 2.0, 2.1, 2.6], "600 K": [2.4, 2.4, 2.4, 2.7], "900 K": [2.6, 2.6, 2.6, 2.8]}, "seebeck_mass_in_electron_masses": {"300 K": [2.0, 2.0, 2.1, 2.9], "600 K": [2.6, 2.6, 2.6, 3.2], "900 K": [2.9, 2.9, 3.0, 3.2]}, "highest_power_factor_over_relaxation_time_1e10_W_per_m_K2_s": {"300 K": 7.7, "600 K": 26, "900 K": 40}, "doping_at_that_power_factor_per_cm3": {"300 K": 1e+21, "600 K": 1e+21, "900 K": 1e+21}, "seebeck_coefficient_at_that_power_factor_microvolt_per_K": {"300 K": 84, "600 K": 156, "900 K": 199}, "with_a_coefficient_of_at_least_100_microvolt_per_K": {"highest_power_factor_over_relaxation_time_1e10_W_per_m_K2_s": {"300 K": 6.9}, "doping_at_that_power_factor_per_cm3": {"300 K": 6e+20}, "seebeck_coefficient_at_that_power_factor_microvolt_per_K": {"300 K": 100}}, "gap_of_these_bands_eV": 5.6}, "structure": {"cell": {"a": 10.705, "b": 4.404, "c": 4.212}, "sites": [["Ge", "2a", 0, 0.1745, 0], ["B", "4b", 0.1227, 0.6724, 0.3801], ["B", "4b", 0.2496, 0.8264, 0.8468], ["O", "2a", 0, 0.7861, 0.2727], ["O", "4b", 0.135, 0.3509, 0.2941], ["O", "4b", 0.1413, 0.7128, 0.7086], ["O", "4b", 0.2215, 0.8655, 0.2027]], "relaxed_in": "r²SCAN", "starting_structure": "a calculated one from the Alexandria database"}, "ground_state": {"method": "r²SCAN", "program": "dft", "energy_above_hull_meV_per_atom": 33, "magnetic_order": "none"}, "notes_on_the_results": {"notes": ["The bands are r²SCAN's, corrected by a fit to HSE06's own levels at 38 k-points. Near the edges the fit misses a point that is left out of it by about 2 meV, on average.", "The bands have a gap of 5.60 eV, against a gap of 4.73 eV in r²SCAN with spin–orbit coupling.", "Within 0.3 eV of their top, the valence bands have maxima at the zone-boundary point k = (0, 0.5, 0) (one valley) and at the zone-boundary point k = (0.5, 0.5, 0) (one valley, in one spin–orbit branch, 0.15 eV lower). Here k is in the reciprocal axes of the conventional cell. Valleys with a barrier of under 15 meV between them count as one. Where the coupling parts the spins, a valley that is named for a point may lie beside it. Where two bands cross, the interpolation can make the crossing look like a valley.", "The sums count the calculated bands' states within 1.2 eV of the band edges, with BoltzTraP2's limit on the Fermi function's argument (fd._FD_XMAX) set to 60. For the second set, our script finds the mean squared velocity at each energy in bins of 0.005 meV, on up to eight randomly shifted k-meshes.", "BoltzTraP2 interpolated the bands from 686 k-points that symmetry leaves distinct, and misses further points near the edges by about 1 meV. The crystal's lattice planes lie up to 10.7 Å apart, so each k-point near a band edge was put on a line of 16 across the zone, at right angles to those planes. As a check, the sums were repeated with lines of half as many, and with a Fourier series that is smoother from one line to the next, each time with other random shifts. That changes the given tables of Seebeck coefficients and conductivities by 3% or less, with a coefficient's size taken as at least 86 μV/K and at most 500.", "The highest power factor is sought among the dopings of 10¹⁷ to 10²¹ per cm³ that give the coefficient the carriers' own sign, and leave the Fermi level within 0.5 eV of the gap. At 300, 600 and 900 K it is still rising at one of those limits. At 300 K its coefficient is under 100 μV/K in size, so the carriers' own conduction of heat would leave a poor thermoelectric."]}, "run_times": {"this_property": ["r²SCAN+SOC single point with band energies, 6 runs (24 atoms, 60 k-points): from 13 s (bands at 8 k-points) to 50 s (bands at 81 k-points) on 16 vCPUs (AMD EPYC), summing to 2.6 min.", "Gaussian-process model of a hybrid's correction to the bands, 3 runs: 1 to 2 s each on 4 vCPUs (AMD EPYC), summing to 4 s.", "HSE06+SOC single point with band energies, 2 runs (24 atoms, 18 k-points, light settings): 2.0 min (bands at 12 k-points) and 2.3 min (bands at 18 k-points) on 16 vCPUs (AMD EPYC).", "r²SCAN+SOC single point with band energies, 5 runs (24 atoms, 60 k-points, bands at 107 k-points): 66 s to 2.1 min each on 16 vCPUs (Intel Xeon), summing to 9.0 min.", "BoltzTraP2, band interpolation and Boltzmann transport, 3 runs (24 atoms, 12 bands): from 41 s (381 irreducible k-points) to 49 s (686 irreducible k-points) on 4 vCPUs (AMD EPYC), summing to 2.3 min.", "BoltzTraP2, band interpolation and search for valleys (24 atoms, 12 bands, 157 irreducible k-points): 6 s on 4 vCPUs (AMD EPYC).", "Together these used 4.4 vCPU-hours."]}}